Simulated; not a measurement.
{"material": "amorphous SiO₂/largely crystalline HfO₂ with an oxide layer of 75% Ta and 25% Ba", "family": "dipole layers between amorphous silica and largely crystalline hafnia", "design": {"dopant": "Ta", "codopant": "Ba", "share": 25}, "added_cations_1e14_per_cm2": {"Ba": 1.81, "Ta": 5.44}, "method": "Learned potentials made this structure. NEP89 quenched the two films, and PET-MAD relaxed them, and then, with every mass set to 25 u, melted the middle of the stack at 5000 K, held it at 3200 K for 4.5 ps, cooled it to 1400 K in 9 ps and then to 100 K, and relaxed it. r²SCAN at 500 eV (PAW, Γ point, dipole correction) then relaxed it for up to 12 steps, towards 0.12 eV/Å. Atoms tagged 0 stayed where the potentials put them, and those tagged 2 moved as one body. The undoped stacks' and crystalline oxides' values were calculated beforehand in the DFT code, with the same PAW files. A threshold shift is the vacuum step of a blank, which is the same stack with a layer of HfO₂, less this stack's.", "check_against_measurements": "This method missed its check: for six elements, differences between mean shifts were 0.32 V off, where 0.25 was allowed and predicting no change gives 0.44. That supports a large change's direction, and not its size. The other quantities are unchecked. No measured shift was compared for Ba.", "limits": "There is no silicon channel, gate metal or fixed charge, and the layer was put at the interface by hand. The potentials have no explicit long-range electrostatics. PET-MAD's energies favour large dipoles more than r²SCAN's do, so it probably exaggerates differences between layers. The slab's free faces can set its gap. The melt's height is fixed by an assumed volume for each oxide, which the added thickness mostly repeats.", "note": "This is one small glass. Its step scatters from glass to glass by 0.6 to 1.2 V, depending on the layer, so only the mean of many is a prediction. A state's shares are as the DFT code divides it among the atoms, and another division would give other shares.", "zero_of_the_shifts": "The blank only adds HfO₂ to HfO₂, which should shift nothing, yet its vacuum step lies 0.26 ± 0.05 V from that of the stack with no layer, for an unknown cause. So the zero of these shifts is unsure by about that much, and those from the blank were mostly more negative than the measured ones.", "threshold_shift_of_all_cells_V": {"mean": -0.51, "standard_error": 0.082, "cells": 127, "mean_from_the_stack_with_no_layer": -0.246}, "r2SCAN": {"vacuum_step_hafnia_less_silica_eV": 0.584, "slab_gap_eV": 3.201, "highest_filled_state_shares": {"Si": 0.0, "O": 0.95, "Hf": 0.04, "Ta": 0.01, "Ba": 0.0}, "lowest_empty_state_shares": {"Si": 0.41, "O": 0.58, "Hf": 0.0, "Ta": 0.01, "Ba": 0.0}, "threshold_shift_V": -1.851, "largest_force_left_eV_per_angstrom": 0.064, "dopants": {"Ba": {"effective_coordination_number": 4.8, "oxygen_bond_angstrom": 2.672, "share_of_its_oxygens_on_Si": 0.36, "share_of_its_oxygens_on_Hf": 0.45}, "Ta": {"effective_coordination_number": 5.07, "oxygen_bond_angstrom": 1.955, "share_of_its_oxygens_on_Si": 0.24, "share_of_its_oxygens_on_Hf": 0.59}}, "Si_O_Si_bridges": 43, "oxygens_on_one_Si": 9, "O_O_bonds": 0}, "structure_from_the_learned_potentials": {"cell_angstrom": [10.5, 10.5, 30.0], "elements": "Si O Si O O O O O O Si O O Si O O O Si O O O Si O O O Si O O O O O Si O Si Si Si Si Si Si O O O O O Si Si O O O Si O O Si O Si Si O O Si O Si O O O O Si O O O O O Si O O O O Hf O O O O Hf O O Hf O Hf Hf O O O O O Hf O Hf O Hf O Hf Hf Hf O Hf O Hf O Hf O Hf O O Hf O O Hf O Hf O O O O O O Hf Hf Hf Hf O O O O Hf O O O O O O O O O Hf O O Ta O O O O Ta Ta O O Ta O Ba Ba O O O Ta Ta O O O O O O O", "tags": "1101011001111011100000001111101011110001110010010010100110011011100100011222211212221212111121121112121222112221121122111211122112222222111122121111111111111111111111111", "positions_angstrom": [[9.009, 4.077, 12.514], [8.505, 2.604, 13.007], [9.562, 9.841, 6.657], [0.365, 6.474, 11.692], [8.583, 8.67, 6.049], [10.351, 3.799, 11.659], [1.513, 2.077, 12.798], [3.155, 3.699, 8.212], [9.185, 4.072, 5.952], [3.5, 5.606, 11.614], [2.982, 9.403, 10.717], [0.198, 2.586, 17.094], [7.729, 7.414, 9.752], [2.905, 9.26, 7.945], [10.447, 0.9, 14.81], [5.962, 3.601, 10.07], [2.446, 8.783, 9.419], [1.441, 1.63, 7.648], [7.373, 2.01, 6.132], [2.531, 6.176, 7.662], [7.741, 3.559, 6.583], [5.068, 5.57, 7.942], [2.299, 7.861, 5.721], [6.284, 1.317, 8.403], [1.379, 0.876, 13.994], [1.516, 2.837, 10.015], [9.273, 6.84, 9.619], [5.047, 5.13, 11.956], [8.91, 0.081, 12.28], [8.574, 0.166, 7.674], [9.003, 9.03, 11.881], [7.752, 3.458, 8.239], [5.659, 10.145, 13.254], [6.953, 2.528, 9.332], [6.34, 4.929, 10.964], [7.938, 1.367, 12.092], [7.122, 0.737, 7.147], [2.515, 6.272, 6.044], [0.587, 4.054, 7.668], [6.493, 0.853, 12.56], [2.522, 4.332, 12.018], [3.449, 5.73, 10.001], [2.121, 0.061, 5.744], [1.067, 1.28, 6.079], [10.277, 6.672, 13.231], [4.037, 5.784, 5.568], [10.129, 0.573, 5.744], [1.378, 7.609, 9.438], [3.575, 5.255, 8.496], [0.416, 9.106, 7.169], [7.733, 4.672, 11.727], [7.108, 8.424, 6.748], [9.412, 5.265, 13.589], [5.492, 5.781, 6.381], [1.964, 9.177, 6.619], [7.759, 8.542, 10.931], [6.321, 9.48, 14.57], [1.657, 3.068, 8.384], [7.347, 8.009, 8.307], [1.359, 3.218, 11.612], [6.644, 6.268, 10.106], [6.373, 9.893, 6.588], [1.682, 9.951, 13.264], [0.905, 6.904, 14.302], [0.079, 7.397, 10.402], [0.985, 2.749, 5.37], [1.237, 5.369, 5.496], [7.853, 1.862, 10.522], [6.233, 7.219, 6.115], [6.572, 4.59, 6.055], [0.334, 4.105, 6.067], [10.311, 8.913, 10.91], [6.186, 1.326, 18.908], [2.344, 8.223, 22.81], [0.582, 3.29, 24.625], [4.093, 7.11, 23.096], [5.839, 5.703, 22.611], [0.623, 1.565, 20.912], [0.894, 7.469, 17.0], [7.598, 0.483, 24.562], [5.971, 0.078, 20.482], [4.089, 3.294, 24.623], [0.588, 0.481, 24.568], [4.087, 1.859, 23.098], [5.205, 8.88, 12.295], [0.593, 7.107, 23.103], [0.554, 2.833, 19.231], [7.585, 3.292, 24.621], [9.525, 1.165, 18.828], [7.584, 6.868, 20.97], [8.805, 6.334, 18.744], [0.538, 4.298, 20.679], [9.336, 4.442, 24.198], [3.934, 4.44, 20.723], [5.753, 5.441, 20.558], [2.332, 0.446, 22.613], [9.535, 10.496, 20.447], [5.785, 3.865, 19.17], [2.423, 6.949, 15.708], [2.335, 4.442, 24.198], [2.495, 0.222, 20.503], [5.837, 2.974, 22.803], [9.296, 5.471, 20.488], [4.086, 5.733, 24.564], [0.583, 1.856, 23.096], [4.1, 8.542, 24.625], [7.607, 7.956, 19.128], [0.442, 6.761, 20.995], [5.838, 4.443, 24.192], [7.593, 8.542, 24.623], [5.844, 8.226, 22.801], [4.214, 8.019, 19.193], [9.213, 3.742, 19.126], [9.336, 5.702, 22.617], [2.151, 5.584, 20.488], [4.259, 2.277, 17.289], [9.346, 9.695, 24.194], [9.347, 8.224, 22.81], [2.232, 4.09, 18.908], [4.116, 1.664, 20.849], [7.752, 9.54, 20.595], [0.598, 8.539, 24.63], [4.096, 7.694, 17.039], [3.916, 2.996, 19.259], [3.107, 0.628, 17.049], [7.589, 1.858, 23.092], [5.846, 9.692, 24.193], [2.225, 7.174, 19.172], [2.34, 1.518, 18.876], [5.841, 0.45, 22.611], [7.584, 5.735, 24.57], [7.593, 7.109, 23.097], [4.09, 0.483, 24.566], [2.334, 2.97, 22.813], [9.342, 0.449, 22.606], [2.33, 5.698, 22.615], [3.118, 7.025, 12.224], [7.522, 4.304, 20.8], [4.113, 6.894, 20.95], [2.421, 1.2, 15.234], [0.587, 5.731, 24.575], [2.345, 9.692, 24.198], [7.656, 1.606, 20.913], [9.336, 2.977, 22.805], [5.673, 8.152, 15.908], [5.981, 6.555, 15.16], [5.822, 6.66, 18.994], [5.879, 9.178, 19.026], [0.813, 10.211, 17.21], [7.482, 2.889, 19.399], [3.329, 8.942, 12.825], [7.161, 8.021, 17.038], [9.22, 7.944, 13.086], [0.934, 8.564, 18.48], [4.137, 0.19, 13.432], [8.014, 5.441, 16.434], [3.985, 3.339, 14.455], [8.088, 0.541, 16.54], [0.87, 9.53, 20.391], [6.11, 2.192, 15.178], [6.335, 1.377, 16.742], [9.953, 0.959, 16.7], [2.921, 5.181, 15.622], [4.94, 10.391, 16.681], [7.377, 2.949, 17.43], [9.562, 8.889, 18.881], [4.12, 9.572, 20.719], [2.765, 9.558, 18.533], [3.589, 8.237, 14.565]]}, "structure_after_r2SCAN": {"cell_angstrom": [10.5, 10.5, 30.0], "elements": "Si O Si O O O O O O Si O O Si O O O Si O O O Si O O O Si O O O O O Si O Si Si Si Si Si Si O O O O O Si Si O O O Si O O Si O Si Si O O Si O Si O O O O Si O O O O O Si O O O O Hf O O O O Hf O O Hf O Hf Hf O O O O O Hf O Hf O Hf O Hf Hf Hf O Hf O Hf O Hf O Hf O O Hf O O Hf O Hf O O O O O O Hf Hf Hf Hf O O O O Hf O O O O O O O O O Hf O O Ta O O O O Ta Ta O O Ta O Ba Ba O O O Ta Ta O O O O O O O", "tags": "1101011001111011100000001111101011110001110010010010100110011011100100011222211212221212111121121112121222112221121122111211122112222222111122121111111111111111111111111", "positions_angstrom": [[8.968, 4.128, 12.48], [8.498, 2.64, 12.95], [9.562, 9.841, 6.657], [0.326, 6.51, 11.641], [8.583, 8.67, 6.049], [10.264, 3.887, 11.545], [1.424, 2.162, 12.679], [3.155, 3.699, 8.212], [9.185, 4.072, 5.952], [3.436, 5.682, 11.585], [2.807, 9.531, 10.652], [0.142, 2.771, 16.794], [7.672, 7.397, 9.757], [2.905, 9.26, 7.945], [10.337, 1.0, 14.604], [5.948, 3.593, 10.075], [2.364, 8.801, 9.39], [1.441, 1.63, 7.648], [7.373, 2.01, 6.132], [2.531, 6.176, 7.662], [7.741, 3.559, 6.583], [5.068, 5.57, 7.942], [2.299, 7.861, 5.721], [6.284, 1.317, 8.403], [1.274, 0.966, 13.847], [1.481, 2.874, 9.987], [9.208, 6.816, 9.603], [4.966, 5.152, 11.934], [8.813, 0.092, 12.246], [8.574, 0.166, 7.674], [8.93, 9.046, 11.858], [7.752, 3.458, 8.239], [5.562, 10.304, 13.018], [6.95, 2.538, 9.328], [6.275, 4.938, 10.972], [7.92, 1.424, 12.024], [7.122, 0.737, 7.147], [2.515, 6.272, 6.044], [0.587, 4.054, 7.668], [6.404, 0.997, 12.308], [2.415, 4.442, 11.97], [3.432, 5.763, 9.973], [2.121, 0.061, 5.744], [1.067, 1.28, 6.079], [10.263, 6.715, 13.182], [4.037, 5.784, 5.568], [10.129, 0.573, 5.744], [1.304, 7.624, 9.385], [3.575, 5.255, 8.496], [0.416, 9.106, 7.169], [7.652, 4.727, 11.767], [7.108, 8.424, 6.748], [9.411, 5.304, 13.549], [5.492, 5.781, 6.381], [1.964, 9.177, 6.619], [7.686, 8.523, 10.927], [6.28, 9.644, 14.297], [1.657, 3.068, 8.384], [7.347, 8.009, 8.307], [1.276, 3.318, 11.55], [6.579, 6.256, 10.079], [6.373, 9.893, 6.588], [1.58, 10.041, 13.128], [0.926, 6.972, 14.192], [0.008, 7.417, 10.362], [0.985, 2.749, 5.37], [1.237, 5.369, 5.496], [7.944, 1.92, 10.451], [6.233, 7.219, 6.115], [6.572, 4.59, 6.055], [0.334, 4.105, 6.067], [10.209, 8.935, 10.839], [6.144, 1.569, 18.613], [2.306, 8.496, 22.499], [0.543, 3.562, 24.314], [4.055, 7.382, 22.785], [5.801, 5.976, 22.3], [0.571, 1.828, 20.591], [0.821, 7.677, 16.802], [7.56, 0.755, 24.25], [5.923, 0.333, 20.196], [4.051, 3.566, 24.312], [0.55, 0.753, 24.256], [4.049, 2.131, 22.787], [5.089, 9.043, 12.07], [0.555, 7.379, 22.792], [0.508, 3.089, 18.915], [7.547, 3.565, 24.31], [9.412, 1.424, 18.555], [7.546, 7.115, 20.666], [8.777, 6.606, 18.456], [0.49, 4.545, 20.367], [9.298, 4.715, 23.887], [3.899, 4.674, 20.405], [5.723, 5.674, 20.258], [2.294, 0.719, 22.302], [9.476, 10.752, 20.184], [5.754, 4.109, 18.849], [2.42, 7.103, 15.627], [2.297, 4.714, 23.887], [2.455, 0.477, 20.223], [5.799, 3.247, 22.492], [9.256, 5.72, 20.182], [4.048, 6.006, 24.253], [0.545, 2.129, 22.785], [4.062, 8.814, 24.314], [7.569, 8.22, 18.87], [0.393, 7.034, 20.638], [5.8, 4.716, 23.881], [7.555, 8.815, 24.312], [5.806, 8.499, 22.49], [4.191, 8.259, 18.949], [9.167, 4.01, 18.782], [9.298, 5.975, 22.306], [2.116, 5.807, 20.188], [4.234, 2.456, 16.978], [9.308, 9.967, 23.883], [9.309, 8.497, 22.498], [2.189, 4.329, 18.593], [4.075, 1.918, 20.535], [7.698, 9.801, 20.34], [0.56, 8.812, 24.319], [4.08, 7.894, 16.822], [3.883, 3.243, 18.944], [3.064, 0.786, 16.827], [7.551, 2.131, 22.781], [5.808, 9.964, 23.882], [2.232, 7.391, 18.899], [2.305, 1.76, 18.576], [5.803, 0.722, 22.3], [7.546, 6.007, 24.259], [7.555, 7.382, 22.786], [4.052, 0.755, 24.255], [2.296, 3.243, 22.502], [9.304, 0.722, 22.295], [2.292, 5.971, 22.304], [3.064, 7.125, 12.115], [7.488, 4.538, 20.487], [4.098, 7.128, 20.664], [2.335, 1.31, 15.043], [0.549, 6.004, 24.264], [2.307, 9.964, 23.887], [7.616, 1.866, 20.608], [9.297, 3.249, 22.493], [5.642, 8.357, 15.677], [5.936, 6.761, 14.92], [5.798, 6.899, 18.707], [5.841, 9.43, 18.753], [0.746, 10.414, 17.022], [7.449, 3.127, 19.087], [3.238, 9.072, 12.696], [7.143, 8.252, 16.771], [9.19, 7.97, 13.054], [0.869, 8.771, 18.283], [4.043, 0.343, 13.232], [7.946, 5.654, 16.236], [3.858, 3.45, 14.359], [8.004, 0.698, 16.291], [0.824, 9.793, 20.136], [6.054, 2.315, 14.843], [6.275, 1.576, 16.452], [9.864, 1.133, 16.502], [2.934, 5.345, 15.558], [4.894, 10.562, 16.404], [7.318, 3.152, 17.1], [9.494, 9.16, 18.633], [4.075, 9.823, 20.449], [2.72, 9.764, 18.283], [3.534, 8.389, 14.414]]}, "run_times": ["melt and quench of 2 cells with the learned potential PET-MAD, 64 runs (169 atoms): 2,035 to 5,130 s each on 4 vCPUs (AMD EPYC, Intel Xeon).", "r²SCAN relaxation, 128 runs (169 atoms): 124 to 1,449 s each on 16 vCPUs (AMD EPYC, Intel Xeon).", "HSE06 single point, 4 runs (169 atoms): 440 to 736 s each on 16 vCPUs (AMD EPYC, Intel Xeon)."]}